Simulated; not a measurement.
{"formula": "Cs3MnI5", "space_group": "I4/mcm", "property": "magnetic ordering temperature, exchange couplings and magnons", "method": {"name": "r²SCAN+U+rVV10 (U = 1.7 eV on Mn) fit to collinear orders' energies, with a classical Monte Carlo", "program": "The DFT code and UppASD 6.0.2", "known_error": "On oxides and fluorides with a U it was mostly too low, and came within a quarter of the measured ordering temperature for 7 of 9 in our first test but only 1 of 11 in a second, where it gave 0.1 to 2 times the measured one, and it was far too high for a ferromagnetic iodide."}, "notes": ["These values belong to the calculated collinear order, which may well not be the real one, and another order would have others.", "The couplings are from the energies of collinear orders, with the relaxed crystal held. 8 runs were made, in cells of up to 36 atoms. The k-meshes have 8 to 16 points.", "The model leaves out anisotropy, which can hold a collinear order against a small gain.", "The Curie–Weiss temperature is much rougher than an ordering temperature, and can have the wrong sign where couplings compete.", "A coupling's neighbours are the number of such pairs that an atom of its first site has, on average.", "With the same couplings, quantum spins S would have mean-field and Curie–Weiss temperatures (S + 1)/S times as large as these classical ones.", "With a U the couplings and magnons may still be too strong. Classical spins order too low, which can hide that in the temperature.", "The values leave out spin–orbit coupling.", "The remaining notes are on the crystal's structure and ground state.", "In our tests on five chlorides and bromides, the gap in r²SCAN with a U was up to 1.5 eV too narrow.", "With spin–orbit coupling a gap in r²SCAN+U+rVV10 is usually too narrow, so it needn't be nearer the real one than the gap without.", "r²SCAN+U+rVV10 can choose the wrong magnetic order, or give one to a crystal that really has none."], "caution": "Some of these results are doubtful; see the notes after them.", "structure": {"cell": {"a": 10.031, "c": 16.565}, "sites": [["Cs", "4a", 0, 0, 0.25], ["Cs", "8h", 0.1512, 0.6512, 0], ["Mn", "4b", 0, 0.5, 0.25], ["I", "4c", 0, 0, 0], ["I", "16l", 0.1524, 0.6524, 0.3478]], "relaxed_in": "r²SCAN+U+rVV10 (U = 1.7 eV on Mn)", "starting_structure": "a calculated one from the Materials Project"}, "values": {"curie_temperature_K": null, "mean_field_temperature_K": null, "curie_weiss_temperature_K": -0.25, "model_keeps_the_order": false, "magnon_bandwidth_meV": null, "mean_spins_with_what_they_induce_μB": {"Mn": 5.0}, "chief_couplings": [{"pair": "Mn–Mn", "distance_Å": 7.09, "neighbours": 4, "J_meV": 0.04}, {"pair": "Mn–Mn", "distance_Å": 8.28, "neighbours": 2, "J_meV": -0.11}]}, "ground_state": {"method": "r²SCAN+U+rVV10", "program": "dft", "energy_above_hull_meV_per_atom": 0, "magnetic_order": "ferromagnetic", "kind_of_order_is_decided_in_this_method": false}, "notes_on_the_results": {"notes": ["They are fitted to E = −Σ J e·e over pairs of unit vectors, so a positive J favours parallel spins. There are 2 couplings, out to 8.3 Å, which take in those of longer bonds. The fit misses the energies by 0.02 meV per spin, where those energies span 0.41 meV per spin. So large a misfit could hide weak couplings that matter, so the results are rough. One of the orders lies 0.25 meV per spin below the calculated order.", "All of one atom's couplings add up to: Mn −0.06 meV.", "Cooled in UppASD, the model ends in another collinear order, 0.23 meV per spin below this order. In that state the Mn–Mn pairs at 8.28 Å that are parallel in this order have a mean cosine of −1.00.", "In a classical Monte Carlo (UppASD) the cooled state orders at 1.0 K, against 1.5 K in mean field. Since that state isn't the collinear order that was calculated, neither of its temperatures is given as a value.", "The remaining notes are on the crystal's structure and ground state.", "The magnetic order is undecided, since the lowest states are too close to rank with confidence. The spins lie 7.1 Å or more apart and hardly couple, so they would be paramagnetic at all but the lowest temperatures.", "The gap depends on the order: in r²SCAN+U+rVV10 and on the same k-points, another state, with opposed spins and no net moment, has a gap that is 0.14 eV wider."]}, "run_times": {"this_property": ["r²SCAN+U+rVV10 single point, 2 runs (18 atoms, 16 k-points, spin-polarised): 38 to 40 s each on 4 vCPUs (AMD EPYC).", "r²SCAN+U+rVV10 single point, 6 runs (36 atoms, 8 k-points, spin-polarised): 15 to 22 s each on 16 vCPUs (AMD EPYC), summing to 1.9 min.", "UppASD, classical Heisenberg Monte Carlo temperature scan with the model's ground state (2 spins and 6 couplings per cell, supercells of some thousands of spins): 23 s on 16 vCPUs (AMD EPYC).", "Together these used 41 vCPU-minutes."]}}